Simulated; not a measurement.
{"formula": "K2NaAlH6", "space_group": "Fm-3m", "property": "lattice thermal conductivity", "of": {"temperature_K": 300}, "method": {"name": "the phonons' Boltzmann equation with three-phonon, four-phonon and isotope scattering, and wave-like tunnelling between branches, on forces from r²SCAN", "program": "The DFT code, phono3py 4.13 and FourPhonon 1.3, with our own scripts for the force constants", "known_error": "In our test of r²SCAN near 300 K on 44 crystals that are bonded in three dimensions, it lay typically 13% above single crystals' measured values and 50% above polycrystals', and one in ten was off by a factor of 2. None of those was a metal or a magnet, or held hydrogen."}, "notes": ["The crystal is taken as perfectly ordered, and any mixing of its elements on one kind of site, as in a solid solution, would usually lower the conductivity, and greatly if their masses differ widely.", "The conductivity is a mean over directions, for the perfect lattice as it is at 0 K, whether or not that survives to this temperature.", "The force constants were fitted to the forces in 52 randomly displaced supercells, with Born charges found by perturbation theory with r²SCAN.", "The strongest bonds set the cubic forces' share, which says little of a loosely held atom.", "The carriers' medians are weighted by the heat that each mode carries, and that of the free path needn't be the product of the other two. These medians follow whichever modes still carry the heat, so more scattering can raise them.", "Branches are counted from the lowest at each wavevector.", "The phonons' mesh has 729 wavevectors, and a listed mode's share of the heat is that of all its equivalent wavevectors together. The modes nearest Γ also stand for the longer waves that the mesh misses, so their shares, and those of the lowest frequencies, depend on the mesh. The four-phonon rates are sampled at random, so the lifetime and share of a mode that is scattered mostly that way can be far off.", "Tunnelling between branches is in the conductivity, and is left out of the shares of the heat and of the medians.", "Hydrogen's zero-point motion is large, and its effect on the force constants is left out. In our test, r²SCAN gave LiH 1.5 times its measured conductivity, and NaH 3 times a pressed pellet's.", "Wavevectors q are in the reciprocal axes of the conventional cell.", "The remaining notes are on the crystal's structure and ground state.", "The gap in r²SCAN is typically 20 to 30% too narrow, by our tests."], "values": {"conductivity_W_per_m_K": 4.9, "isotopically_pure_conductivity_W_per_m_K": 4.9, "conductivity_in_100_nm_grains_W_per_m_K": 3.7, "frequency_below_which_heat_is_carried_in_100_nm_grains_cm-1": {"50%": 86, "90%": 241}, "percent_of_heat_by_the_lowest_three_branches_in_100_nm_grains": 67, "lattice_thermal_diffusivity_mm2_per_s": 2.8, "isochoric_heat_capacity_MJ_per_m3_K": 1.77, "heat_carriers": {"median_free_path_nm": 23, "median_speed_km_per_s": 3.3, "median_lifetime_ps": 8.1, "percent_of_heat_capacity_that_carries_half_the_heat": 1.7}, "frequency_below_which_heat_is_carried_cm-1": {"50%": 81, "90%": 185}, "percent_of_heat_by_frequency_cm-1": {"0 to 50": 21, "50 to 100": 50, "100 to 150": 7, "150 to 200": 13, "200 to 250": 1, "250 to 300": 0, "300 to 350": 0, "350 to 400": 1, "400 to 450": 3, "over 450": 3}, "percent_of_heat_by_branch": {"1": 24, "2": 22, "3": 28, "4": 1, "5": 1, "6": 2, "7 to 30": 22}, "modes_that_carry_the_most_heat": [{"branch": 3, "at": "q = (1/3, 1/9, 1/9)", "equivalent_wavevectors": 24, "frequency_cm-1": 87, "speed_km_per_s": 5.0, "lifetime_ps": 12, "percent_of_heat": 8.6}, {"branch": 3, "at": "q = (1/9, 1/9, 1/9)", "equivalent_wavevectors": 8, "frequency_cm-1": 49, "speed_km_per_s": 5.9, "lifetime_ps": 12, "percent_of_heat": 6.0}, {"branch": 3, "at": "q = (2/9, 2/9, 0)", "equivalent_wavevectors": 12, "frequency_cm-1": 76, "speed_km_per_s": 5.3, "lifetime_ps": 13, "percent_of_heat": 5.6}, {"branch": 2, "at": "q = (1/9, 1/9, 1/9)", "equivalent_wavevectors": 8, "frequency_cm-1": 29, "speed_km_per_s": 3.6, "lifetime_ps": 26, "percent_of_heat": 4.5}, {"branch": 1, "at": "q = (1/9, 1/9, 1/9)", "equivalent_wavevectors": 8, "frequency_cm-1": 29, "speed_km_per_s": 3.6, "lifetime_ps": 26, "percent_of_heat": 4.5}, {"branch": 3, "at": "q = (2/9, 0, 0)", "equivalent_wavevectors": 6, "frequency_cm-1": 53, "speed_km_per_s": 5.5, "lifetime_ps": 10, "percent_of_heat": 3.1}, {"branch": 2, "at": "q = (2/9, 0, 0)", "equivalent_wavevectors": 6, "frequency_cm-1": 36, "speed_km_per_s": 3.8, "lifetime_ps": 17, "percent_of_heat": 2.3}, {"branch": 1, "at": "q = (2/9, 0, 0)", "equivalent_wavevectors": 6, "frequency_cm-1": 36, "speed_km_per_s": 3.8, "lifetime_ps": 17, "percent_of_heat": 2.3}], "heat_capacity_weighted_anharmonic_linewidth_percent_of_frequency": 3.0, "cubic_forces_at_classical_thermal_displacements_percent_of_harmonic": 20, "four_phonon_percent_of_heat_carrying_phonons_scattering": 17, "tunnelling_percent_of_conductivity": 4}, "structure": {"cell": {"a": 8.043}, "sites": [["K", "8c", 0.25, 0.25, 0.25], ["Na", "4a", 0, 0, 0], ["Al", "4b", 0.5, 0.5, 0.5], ["H", "24e", 0.2807, 0, 0]], "relaxed_in": "r²SCAN", "starting_structure": "a calculated one from the Materials Project"}, "ground_state": {"method": "r²SCAN", "program": "dft", "energy_above_hull_meV_per_atom": 0, "magnetic_order": "none"}, "notes_on_the_results": {"notes": ["The conductivity would be 41% higher without four-phonon scattering, and 1% lower in the relaxation-time approximation. The rise without four-phonon scattering is more than those collisions' share suggests, partly since it rests on modes with little other scattering, which are sampled coarsely.", "Our own correction for the longest sound waves, which phono3py's mesh samples poorly, gives 12% of the conductivity.", "The grains' walls are taken to scatter every phonon. The conductivity in grains includes 0.21 W/(m K) of tunnelling, which was calculated again with the walls' scattering added to the modes' widths.", "Tunnelling isn't calculated again for the mean values without four-phonon scattering and with one isotope of each element, but is held at 0.21 W/(m K).", "By the fitted force constants, the lowest optical mode at Γ is 131 cm⁻¹, with 100% of its kinetic energy on K; and the lowest mode of the waves that double the cell, at L, is 104 cm⁻¹, moving the atoms mostly across the wavevector, with 86% of its kinetic energy on K and 13% on Al. A mode can be low because its atoms are heavy, so these shares needn't show which atom is held most loosely.", "A separate calculation of its harmonic spectrum, by frozen waves, found no imaginary mode at its own wavevectors."]}, "run_times": {"this_property": ["Drawing of randomly displaced supercells: 1 s on 4 vCPUs (AMD EPYC).", "r²SCAN single point, 24 runs: from 3 s to 14 s (both of those: 50 atoms, 12 k-points) on 16 vCPUs, summing to 3.3 min.", "r²SCAN single point, 32 runs: from 11 s (30 atoms, 12 k-points) to 23 s (50 atoms, 2×2×2 k-mesh) on 4 vCPUs (Intel Xeon), summing to 8.8 min.", "r²SCAN DFPT permittivity and Born charges with their ground state (10 atoms, 4×4×4 k-mesh, further k-points of its own for the field's response): 12 s on 4 vCPUs (Intel Xeon).", "phono3py and FourPhonon, phonon Boltzmann transport with three-phonon scattering and randomly sampled four-phonon processes, after a fit of force constants to given forces (10 atoms, 729 three-phonon q-points): 43 s on 16 vCPUs (AMD EPYC).", "Together these used 1.7 vCPU-hours."]}}